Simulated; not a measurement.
{"formula": "LiHoO2", "space_group": "P2_1/c", "property": "Seebeck coefficient against doping and temperature", "of": {"carriers": "holes"}, "method": {"name": "Boltzmann equation at a constant relaxation time, on HSE06's bands without spin–orbit coupling, as our own script fitted them to its levels and r²SCAN's", "program": "Our DFT code and BoltzTraP2 26.3.1", "known_error": "In our only tests with gaps over 1 eV in r²SCAN, on three oxides and TiCoSb, whose gaps reach 2.2 eV, it fell short of all 14 measured coefficients, typically by a third. Those tests were with spin–orbit coupling."}, "notes": ["BoltzTraP2 interpolated the bands from 566 k-points that symmetry leaves distinct, and misses further points near the edges by about 2 meV.", "Each mass is that of one parabolic band with as many holes and the same conductivity or Seebeck coefficient.", "While one sign of carrier conducts, the coefficient depends on how the relaxation time changes with energy, and not on its length. The second set of values has scattering in proportion to the density of states, which in doped crystals missed measurements by more, nearly always falling short, and sometimes had the wrong sign.", "Doping only moves the Fermi level in the static crystal's bands, which is crude at 10²¹ per cm³. Phonon drag and polarons are left out, and whether the crystal can be so doped or so heated isn't calculated.", "The remaining notes are on the crystal's structure and ground state.", "A real form can lie above another if it is made at high pressure or temperature. DFT can also misrank two forms, as r²SCAN puts rutile above anatase, and hcp Co above bcc.", "Ho is calculated as trivalent, with its 4f electrons held in the core, so their moment and levels are left out. Its PAW file is pslibrary's, regenerated with an added f projector that was set by agreement with VASP.", "The gap in r²SCAN is usually too narrow, but the 4f levels that are left out, above all Pr's and Tb's, can really lie inside a wide gap, and make the real one narrower still."], "caution": "Some of these results are doubtful; see the notes after them.", "values": {"net_doping_per_cm3": [1e+18, 1e+19, 1e+20, 1e+21], "seebeck_coefficient_microvolt_per_K": {"300 K": [742, 545, 351, 174], "600 K": [811, 612, 414, 216], "900 K": [838, 640, 441, 242]}, "seebeck_coefficient_with_scattering_by_density_of_states_microvolt_per_K": {"300 K": [633, 436, 246, 122], "600 K": [763, 565, 368, 186], "900 K": [807, 608, 410, 215]}, "seebeck_coefficient_by_axis_microvolt_per_K": {"best conducting": {"300 K": [735, 537, 344, 171], "600 K": [808, 609, 411, 213], "900 K": [835, 636, 438, 238]}, "second": {"300 K": [752, 554, 360, 179], "600 K": [812, 613, 415, 215], "900 K": [834, 636, 438, 237]}, "third": {"300 K": [730, 532, 336, 152], "600 K": [853, 655, 458, 273], "900 K": [924, 726, 528, 335]}}, "conductivity_over_relaxation_time_1e18_per_ohm_m_s": {"300 K": [0.017, 0.17, 1.7, 17], "600 K": [0.015, 0.15, 1.5, 14], "900 K": [0.012, 0.12, 1.2, 12]}, "conductivity_over_relaxation_time_by_axis_1e18_per_ohm_m_s": {"best conducting": {"300 K": [0.027, 0.27, 2.6, 25], "600 K": [0.022, 0.22, 2.2, 21], "900 K": [0.018, 0.18, 1.8, 17]}, "second": {"300 K": [0.024, 0.24, 2.4, 24], "600 K": [0.021, 0.21, 2.1, 21], "900 K": [0.017, 0.17, 1.7, 16]}, "third": {"300 K": [0.0014, 0.014, 0.13, 1.2], "600 K": [0.0012, 0.012, 0.12, 1.1], "900 K": [0.0013, 0.013, 0.13, 1.4]}}, "fermi_level_below_the_valence_band_top_eV": {"300 K": [-0.15, -0.09, -0.03, 0.05], "600 K": [-0.36, -0.24, -0.12, 0.01], "900 K": [-0.6, -0.42, -0.24, -0.05]}, "conductivity_mass_in_electron_masses": {"300 K": [1.6, 1.6, 1.6, 1.7], "600 K": [1.9, 1.9, 1.9, 2.0], "900 K": [2.3, 2.3, 2.3, 2.4]}, "seebeck_mass_in_electron_masses": {"300 K": [6.9, 6.9, 7.1, 7.7], "600 K": [5.8, 5.8, 5.8, 5.5], "900 K": [4.8, 4.8, 4.8, 4.5]}, "highest_power_factor_over_relaxation_time_1e10_W_per_m_K2_s": {"300 K": 51, "600 K": 66, "900 K": 67}, "doping_at_that_power_factor_per_cm3": {"300 K": 1e+21, "600 K": 1e+21, "900 K": 1e+21}, "seebeck_coefficient_at_that_power_factor_microvolt_per_K": {"300 K": 174, "600 K": 216, "900 K": 242}, "gap_of_these_bands_eV": 5.7}, "structure": {"cell": {"a": 6.144, "b": 6.086, "c": 6.236, "beta": 119.42}, "sites": [["Li", "4e", 0.2062, 0.157, 0.432], ["Ho", "4e", 0.2676, 0.6311, 0.5231], ["O", "4e", 0.0474, 0.6079, 0.7364], ["O", "4e", 0.4869, 0.1742, 0.1509]], "relaxed_in": "r²SCAN", "starting_structure": "a calculated one from the Materials Project"}, "ground_state": {"method": "r²SCAN", "program": "our DFT code", "energy_above_hull_meV_per_atom": 13, "magnetic_order_without_4f_moments": "none"}, "notes_on_the_results": {"notes": ["The bands are r²SCAN's, corrected by a fit to HSE06's own levels at 58 k-points. Near the edges the fit misses a point that is left out of it by about 2 meV, on average.", "The bands have a gap of 5.70 eV, against a gap of 4.74 eV in r²SCAN. The 4f electrons of Ho are held in the core. That leaves out their moments, which would scatter the carriers, and their levels, which may lie in the gap and trap them.", "Within 0.3 eV of their top, the valence bands have maxima at Γ (one valley), at the zone-boundary point k = (0.5, 0.5, 0) (one valley, 0.06 eV lower), at the zone-boundary point k = (0.5, 0, 0) (one valley, 0.22 eV lower), at a point near k = (0.18, 0.5, −0.07) (2 valleys, 0.22 eV lower) and further off at other points. Here k is in the reciprocal axes of the conventional cell. Valleys with a barrier of under 15 meV between them count as one.", "These bands leave out spin–orbit coupling, which our DFT code can't give with the PAW files that we made to hold 4f in the core. It would change the coefficient wherever it splits or moves a band's edge. In VASP's r²SCAN, the bands have a gap of 4.73 eV with it, and a gap of 4.76 eV without.", "The values without an axis are for grains of all orientations side by side. In so low a symmetry the axes are the conductivity's principal ones, which are found anew at each doping and temperature. It can conduct under 5% as well along the third as it does at best, so the coefficient there is of little use.", "The highest power factor is sought among the dopings of 10¹⁷ to 10²¹ per cm³ that give the coefficient the carriers' own sign, and leave the Fermi level within 0.5 eV of the gap. At 300, 600 and 900 K it is still rising at one of those limits.", "The remaining notes are on the crystal's structure and ground state.", "The crystal lies 13 meV per atom above another structure of this formula, one built by analogy with a form of LiDyO₂, in space group Pnma."]}, "run_times": {"this_property": ["Our DFT code, r²SCAN single point with band energies, 5 runs (16 atoms, 48 k-points): from 4 s (bands at 64 k-points) to 6 s (bands at 128 k-points) on 16 vCPUs (AMD EPYC), summing to 28 s.", "Our DFT code, r²SCAN single point with band energies, 3 runs (16 atoms, 48 k-points): from 8 s to 12 s (both of those: bands at 5 k-points) on 4 vCPUs (Intel Xeon), summing to 29 s.", "Gaussian-process model of a hybrid's correction to the bands, 3 runs: 5 to 7 s each on 4 vCPUs (Intel Xeon), summing to 18 s.", "Our DFT code, HSE06 single point with band energies, 2 runs (16 atoms, 3×3×3 k-mesh, light settings): 98 s (bands at 20 k-points) and 4.7 min (bands at 28 k-points) on 16 vCPUs.", "BoltzTraP2, band interpolation and Boltzmann transport (16 atoms, 11 bands, 566 irreducible k-points): 6 s on 4 vCPUs (Intel Xeon).", "BoltzTraP2, band interpolation and search for valleys (16 atoms, 11 bands, 566 irreducible k-points): 3 s on 4 vCPUs (Intel Xeon).", "Together these used 1.9 vCPU-hours."]}}